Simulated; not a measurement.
{"formula": "MgZn2TeO6", "space_group": "C2/c", "property": "band gap under pressure", "method": {"name": "r²SCAN, from cells of slightly less and more volume with the shape and atoms relaxed, at 0 K", "program": "dft", "known_error": "In our tests of r²SCAN on nine mostly stiff crystals without moments, the gap's dE/d ln V was on average 1.0 eV from the measured one and its dE/dP 7 meV per GPa, though a soft crystal's error per GPa can be many times that."}, "notes": ["The slopes leave out spin–orbit coupling, which can change them.", "The remaining notes are on the crystal's structure and ground state.", "The gap in r²SCAN is typically 20 to 30% too narrow, by our tests."], "values": {"gap_slope_with_pressure_meV_per_GPa": 41.1, "gap_slope_with_log_volume_eV": -6.02, "least_direct_gap_slope_with_log_volume_eV": -5.43, "hydrostatic_bulk_modulus_GPa": 147}, "structure": {"cell": {"a": 9.642, "b": 8.989, "c": 5.307, "beta": 97.73}, "sites": [["Mg", "4e", 0, 0.0862, 0.25], ["Zn", "8f", 0.1866, 0.4026, 0.2977], ["Te", "4e", 0, 0.7377, 0.25], ["O", "8f", 0.1047, 0.2463, 0.0799], ["O", "8f", 0.1086, 0.0973, 0.6258], ["O", "8f", 0.1258, 0.406, 0.6387]], "relaxed_in": "r²SCAN", "starting_structure": "a guess, made by putting other elements into another crystal's structure, and relaxing or resizing it with learned potentials"}, "ground_state": {"method": "r²SCAN", "program": "dft", "energy_above_hull_meV_per_atom": 0, "band_gap_eV": 2.65, "band_gap_with_spin_orbit_eV": 2.65, "magnetic_order": "none"}, "notes_on_the_results": {"notes": ["With 2% less and more volume (steps of 0.02 in ln V), and the shape and atoms relaxed, the pressure changes by +3.05 and −2.81 GPa, which is a bulk modulus of 147 GPa. Each 1% of volume changes a by 0.38%, b by 0.30% and c by 0.31%, and the angles too.", "The r²SCAN gap changes by +120 meV when squeezed and by −121 meV when stretched, so dE/d ln V is −6.02 eV and dE/dP is 41.1 meV per GPa.", "The least direct gap changes by +108 meV when squeezed and by −109 meV when stretched, so its dE/d ln V is −5.43 eV and its dE/dP is 37.0 meV per GPa."]}, "run_times": {"this_property": ["r²SCAN relaxation in a fixed cell, 7 runs (20 atoms, 180 k-points): from 11 s (2 steps) to 30 s (6 steps) on 16 vCPUs (AMD EPYC), summing to 2.2 min.", "r²SCAN single point with band energies, 3 runs (20 atoms, 48 k-points, bands at 60 k-points): 9 to 10 s each on 16 vCPUs (AMD EPYC), summing to 28 s.", "Together these used 43 vCPU-minutes."]}}